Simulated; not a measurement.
{"material": "amorphous SiO₂/largely crystalline HfO₂ with an oxide layer of 75% Po and 25% Ra", "family": "dipole layers between amorphous silica and largely crystalline hafnia", "design": {"dopant": "Ra", "codopant": "Po", "share": 75}, "added_cations_1e14_per_cm2": {"Po": 5.44, "Ra": 1.81}, "method": "Learned potentials made this structure. NEP89 quenched the two films, and PET-MAD relaxed them, and then, with every mass set to 25 u, melted the middle of the stack at 5000 K, held it at 3200 K for 4.5 ps, cooled it to 1400 K in 9 ps and then to 100 K, and relaxed it. r²SCAN at 500 eV (PAW, Γ point, dipole correction) then relaxed it for up to 12 steps, towards 0.12 eV/Å. Atoms tagged 0 stayed where the potentials put them, and those tagged 2 moved as one body. The undoped stacks' and crystalline oxides' values were calculated beforehand in the DFT code, with the same PAW files. A threshold shift is the vacuum step of a blank, which is the same stack with a layer of HfO₂, less this stack's.", "check_against_measurements": "This method missed its check: for six elements, differences between mean shifts were 0.32 V off, where 0.25 was allowed and predicting no change gives 0.44. That supports a large change's direction, and not its size. The other quantities are unchecked. No measured shift was compared for Po. No measured shift was compared for Ra.", "limits": "There is no silicon channel, gate metal or fixed charge, and the layer was put at the interface by hand. The potentials have no explicit long-range electrostatics. PET-MAD's energies favour large dipoles more than r²SCAN's do, so it probably exaggerates differences between layers. The slab's free faces can set its gap. The melt's height is fixed by an assumed volume for each oxide, which the added thickness mostly repeats.", "note": "This is one small glass. Its step scatters from glass to glass by 0.6 to 1.2 V, depending on the layer, so only the mean of many is a prediction. A state's shares are as the DFT code divides it among the atoms, and another division would give other shares.", "zero_of_the_shifts": "The blank only adds HfO₂ to HfO₂, which should shift nothing, yet its vacuum step lies 0.26 ± 0.05 V from that of the stack with no layer, for an unknown cause. So the zero of these shifts is unsure by about that much, and those from the blank were mostly more negative than the measured ones.", "threshold_shift_of_all_cells_V": {"mean": -1.266, "standard_error": 0.074, "cells": 126, "mean_from_the_stack_with_no_layer": -0.997}, "r2SCAN": {"vacuum_step_hafnia_less_silica_eV": -0.121, "slab_gap_eV": 2.581, "highest_filled_state_shares": {"O": 0.96, "Si": 0.0, "Hf": 0.04, "Po": 0.0, "Ra": 0.0}, "lowest_empty_state_shares": {"O": 0.48, "Si": 0.04, "Hf": 0.0, "Po": 0.48, "Ra": 0.0}, "threshold_shift_V": -1.245, "largest_force_left_eV_per_angstrom": 0.591, "dopants": {"Po": {"effective_coordination_number": 3.73, "oxygen_bond_angstrom": 2.084, "share_of_its_oxygens_on_Si": 0.52, "share_of_its_oxygens_on_Hf": 0.33}, "Ra": {"effective_coordination_number": 6.82, "oxygen_bond_angstrom": 2.797, "share_of_its_oxygens_on_Si": 0.31, "share_of_its_oxygens_on_Hf": 0.69}}, "Si_O_Si_bridges": 40, "oxygens_on_one_Si": 17, "O_O_bonds": 0}, "structure_from_the_learned_potentials": {"cell_angstrom": [10.5, 10.5, 30.0], "elements": "O O O O O Si Si O Si Si Si Si O O O O O O Si O O O Si O Si Si O Si Si O O O O O O Si O O O O Si O O O O Si Si Si O O O Si Si Si O O O O O O O Si O O O Si O O Si Si O O Hf O O O Hf Hf O O O O Hf O O Hf O O Hf O Hf O O O Hf O O O O O Hf Hf O O O O O O O Hf O O O O O O O Hf Hf Hf Hf O O O O O Hf O O Hf Hf O O Hf Hf O O Hf Hf O Hf Hf O O O O O O Po O Po Po O Ra O O O O Po O O O Ra Po Po O", "tags": "0001110111010010110000111011001110100011000101001010110000100111100011111221121121211121112222111222211222222112111211222111222222121121121112211111111111111111111111", "positions_angstrom": [[0.65, 7.372, 8.798], [7.923, 1.244, 9.027], [8.606, 9.774, 6.014], [10.302, 4.438, 12.29], [5.226, 2.905, 11.822], [7.404, 7.086, 10.149], [7.054, 9.508, 6.456], [6.201, 8.144, 10.377], [8.176, 2.806, 9.34], [2.892, 0.168, 13.109], [3.577, 5.791, 7.389], [5.598, 1.356, 11.768], [9.646, 9.429, 8.322], [1.666, 3.479, 5.462], [8.882, 7.781, 10.331], [0.365, 2.667, 7.56], [6.568, 6.485, 14.08], [3.088, 9.105, 13.51], [6.63, 6.561, 7.192], [2.725, 1.775, 7.083], [2.504, 6.864, 6.79], [7.392, 6.573, 8.636], [1.473, 4.041, 12.379], [1.23, 4.003, 18.613], [5.696, 6.194, 15.46], [6.426, 0.661, 8.764], [5.716, 0.664, 10.259], [8.077, 1.36, 13.689], [10.016, 9.482, 6.753], [9.395, 3.806, 5.689], [9.539, 2.907, 10.194], [2.622, 7.592, 16.467], [8.817, 10.499, 14.382], [0.58, 0.2, 6.57], [7.085, 4.076, 12.796], [1.262, 1.297, 7.573], [8.175, 3.65, 8.002], [7.003, 2.709, 5.763], [6.977, 3.405, 10.184], [3.294, 7.052, 10.984], [0.353, 3.848, 6.413], [1.536, 0.612, 9.002], [5.041, 6.431, 7.48], [2.352, 4.806, 11.318], [3.737, 4.37, 6.643], [1.326, 5.355, 17.685], [5.783, 1.675, 6.072], [3.136, 2.977, 6.078], [7.249, 5.82, 11.158], [4.432, 2.27, 5.345], [1.955, 0.306, 11.803], [7.929, 3.869, 6.416], [3.425, 5.548, 10.375], [1.831, 10.198, 10.317], [6.676, 9.743, 8.029], [6.801, 7.912, 6.287], [5.627, 1.62, 7.706], [6.175, 0.134, 5.63], [3.3, 9.508, 10.002], [0.434, 5.36, 7.03], [0.163, 8.031, 6.337], [10.128, 8.422, 9.5], [0.559, 9.219, 10.534], [6.745, 10.218, 16.381], [10.145, 4.049, 20.732], [0.928, 6.899, 7.243], [2.892, 5.455, 8.82], [7.207, 5.324, 6.305], [6.203, 4.234, 11.333], [10.037, 2.866, 11.699], [4.929, 5.057, 10.639], [1.986, 4.087, 13.888], [10.169, 2.639, 19.328], [1.446, 0.19, 22.642], [10.19, 8.296, 24.652], [6.815, 6.672, 21.023], [1.9, 2.703, 15.51], [3.193, 1.607, 23.126], [8.198, 9.24, 18.837], [8.64, 1.416, 18.878], [6.695, 0.237, 24.597], [3.069, 2.297, 16.974], [10.191, 6.856, 23.129], [6.759, 4.188, 20.352], [3.193, 1.382, 20.962], [6.625, 7.91, 19.415], [4.942, 7.97, 22.838], [4.555, 3.97, 18.754], [1.534, 0.014, 20.523], [4.972, 6.611, 19.174], [4.943, 9.443, 24.227], [8.454, 5.442, 22.643], [3.192, 0.238, 24.598], [8.439, 7.968, 22.841], [3.158, 2.589, 19.142], [4.612, 1.19, 18.859], [1.976, 6.316, 18.824], [6.689, 8.296, 24.655], [4.942, 2.721, 22.835], [6.694, 5.486, 24.598], [4.943, 4.193, 24.226], [1.376, 5.266, 20.618], [3.025, 4.031, 20.686], [10.195, 5.487, 24.602], [3.193, 5.488, 24.6], [3.193, 8.298, 24.653], [8.454, 0.19, 22.643], [1.445, 5.44, 22.643], [10.195, 0.236, 24.6], [4.944, 5.037, 20.436], [10.136, 1.388, 21.015], [8.443, 2.719, 22.84], [6.667, 9.346, 20.802], [10.215, 9.502, 20.345], [3.094, 6.602, 21.05], [1.442, 7.968, 22.842], [1.792, 9.124, 18.853], [3.318, 7.856, 19.492], [3.191, 6.858, 23.128], [6.69, 6.857, 23.129], [1.443, 9.443, 24.228], [0.011, 6.09, 17.17], [0.165, 2.124, 16.15], [8.098, 6.57, 18.798], [4.947, 0.194, 22.642], [10.194, 3.046, 24.65], [8.443, 9.442, 24.228], [6.691, 3.047, 24.651], [1.445, 2.719, 22.838], [1.445, 4.192, 24.227], [8.322, 0.144, 20.487], [3.195, 3.046, 24.652], [3.249, 9.342, 20.872], [8.544, 5.635, 16.962], [6.692, 1.609, 23.127], [10.238, 6.566, 20.906], [4.296, 5.527, 14.968], [8.446, 4.192, 24.227], [4.974, 0.08, 20.518], [6.669, 1.32, 20.976], [8.422, 5.297, 20.429], [10.194, 1.605, 23.126], [4.944, 5.443, 22.641], [10.43, 9.785, 16.962], [4.913, 9.073, 18.929], [4.401, 0.533, 12.515], [2.498, 1.136, 14.349], [8.353, 7.618, 16.173], [9.045, 0.788, 16.422], [6.508, 5.31, 16.518], [10.17, 8.456, 18.54], [2.464, 6.433, 14.922], [5.465, 7.752, 15.937], [3.647, 10.086, 16.673], [1.351, 1.452, 19.078], [1.13, 2.571, 11.787], [9.21, 2.009, 12.732], [8.899, 4.887, 15.106], [4.466, 8.618, 11.439], [2.062, 4.842, 16.306], [8.857, 4.131, 18.377], [7.714, 2.164, 15.017], [6.443, 2.78, 17.665], [7.137, 8.775, 15.068], [8.333, 5.59, 13.305], [6.896, 0.907, 12.665]]}, "structure_after_r2SCAN": {"cell_angstrom": [10.5, 10.5, 30.0], "elements": "O O O O O Si Si O Si Si Si Si O O O O O O Si O O O Si O Si Si O Si Si O O O O O O Si O O O O Si O O O O Si Si Si O O O Si Si Si O O O O O O O Si O O O Si O O Si Si O O Hf O O O Hf Hf O O O O Hf O O Hf O O Hf O Hf O O O Hf O O O O O Hf Hf O O O O O O O Hf O O O O O O O Hf Hf Hf Hf O O O O O Hf O O Hf Hf O O Hf Hf O O Hf Hf O Hf Hf O O O O O O Po O Po Po O Ra O O O O Po O O O Ra Po Po O", "tags": "0001110111010010110000111011001110100011000101001010110000100111100011111221121121211121112222111222211222222112111211222111222222121121121112211111111111111111111111", "positions_angstrom": [[0.65, 7.372, 8.798], [7.923, 1.244, 9.027], [8.606, 9.774, 6.014], [10.327, 4.764, 11.999], [5.139, 2.95, 11.66], [7.385, 7.125, 10.138], [7.054, 9.508, 6.456], [6.171, 8.157, 10.447], [8.236, 2.801, 9.346], [2.836, 0.33, 13.049], [3.577, 5.791, 7.389], [5.536, 1.409, 11.684], [9.646, 9.429, 8.322], [1.666, 3.479, 5.462], [8.864, 7.826, 10.331], [0.365, 2.667, 7.56], [6.532, 6.936, 13.785], [2.951, 9.246, 13.458], [6.63, 6.561, 7.192], [2.725, 1.775, 7.083], [2.504, 6.864, 6.79], [7.392, 6.573, 8.636], [1.418, 4.259, 12.35], [1.017, 4.427, 18.434], [5.618, 6.796, 15.18], [6.426, 0.661, 8.764], [5.67, 0.657, 10.214], [7.908, 1.726, 13.633], [10.016, 9.482, 6.753], [9.395, 3.806, 5.689], [9.659, 2.881, 10.114], [2.811, 8.194, 16.59], [8.843, 10.968, 14.236], [0.58, 0.2, 6.57], [6.733, 4.332, 12.883], [1.262, 1.297, 7.573], [8.175, 3.65, 8.002], [7.003, 2.709, 5.763], [7.129, 3.391, 10.318], [3.281, 6.999, 11.07], [0.353, 3.848, 6.413], [1.536, 0.612, 9.002], [5.041, 6.431, 7.48], [2.45, 4.627, 11.192], [3.737, 4.37, 6.643], [1.174, 5.752, 17.515], [5.783, 1.675, 6.072], [3.136, 2.977, 6.078], [7.293, 5.819, 11.081], [4.432, 2.27, 5.345], [1.926, 0.472, 11.721], [7.929, 3.869, 6.416], [3.452, 5.539, 10.351], [1.826, 10.211, 10.314], [6.676, 9.743, 8.029], [6.801, 7.912, 6.287], [5.627, 1.62, 7.706], [6.175, 0.134, 5.63], [3.281, 9.47, 10.065], [0.434, 5.36, 7.03], [0.163, 8.031, 6.337], [10.13, 8.428, 9.507], [0.568, 9.216, 10.549], [7.006, 10.512, 16.303], [9.905, 4.581, 20.552], [0.928, 6.899, 7.243], [2.892, 5.455, 8.82], [7.207, 5.324, 6.305], [6.172, 4.287, 11.287], [9.981, 3.137, 11.662], [4.996, 5.123, 10.478], [1.889, 4.569, 13.832], [9.946, 3.126, 19.178], [1.188, 0.733, 22.448], [9.932, 8.838, 24.458], [6.608, 7.185, 20.837], [1.858, 3.05, 15.29], [2.936, 2.15, 22.932], [7.989, 9.669, 18.76], [8.467, 1.836, 18.606], [6.437, 0.78, 24.403], [2.942, 2.738, 16.808], [9.934, 7.398, 22.935], [6.505, 4.713, 20.138], [2.956, 1.871, 20.772], [6.395, 8.406, 19.26], [4.684, 8.513, 22.644], [4.265, 4.484, 18.593], [1.325, 0.474, 20.351], [4.756, 7.095, 18.98], [4.685, 9.986, 24.033], [8.196, 5.984, 22.449], [2.935, 0.78, 24.404], [8.182, 8.51, 22.647], [2.938, 3.051, 18.966], [4.426, 1.69, 18.693], [1.683, 6.792, 18.653], [6.431, 8.839, 24.461], [4.684, 3.264, 22.641], [6.436, 6.029, 24.404], [4.685, 4.736, 24.032], [1.148, 5.762, 20.45], [2.752, 4.519, 20.531], [9.938, 6.029, 24.408], [2.935, 6.031, 24.406], [2.936, 8.84, 24.459], [8.196, 0.733, 22.449], [1.187, 5.983, 22.449], [9.937, 0.778, 24.406], [4.664, 5.544, 20.251], [9.82, 1.928, 20.826], [8.185, 3.262, 22.646], [6.408, 9.84, 20.663], [9.969, 10.006, 20.247], [2.854, 7.132, 20.822], [1.184, 8.511, 22.648], [1.475, 9.573, 18.75], [3.085, 8.348, 19.205], [2.933, 7.401, 22.934], [6.432, 7.4, 22.935], [1.185, 9.986, 24.034], [-0.095, 6.462, 16.844], [0.113, 2.574, 15.878], [7.867, 7.036, 18.567], [4.69, 0.737, 22.448], [9.937, 3.589, 24.456], [8.185, 9.984, 24.034], [6.433, 3.59, 24.457], [1.188, 3.261, 22.644], [1.187, 4.735, 24.033], [8.069, 0.632, 20.328], [2.937, 3.589, 24.458], [3.044, 9.828, 20.635], [8.41, 6.05, 16.802], [6.434, 2.152, 22.933], [9.982, 7.119, 20.658], [4.161, 6.313, 14.633], [8.188, 4.735, 24.033], [4.745, 0.569, 20.342], [6.447, 1.834, 20.753], [8.166, 5.797, 20.269], [9.936, 2.148, 22.932], [4.686, 5.986, 22.447], [10.101, 10.154, 16.886], [4.73, 9.568, 18.73], [4.382, 0.543, 12.455], [2.525, 1.389, 14.228], [8.47, 7.929, 15.775], [8.951, 1.252, 16.377], [6.354, 5.886, 16.264], [9.936, 8.852, 18.534], [2.353, 7.101, 15.064], [5.54, 8.375, 15.602], [4.035, 10.65, 16.422], [1.104, 1.924, 18.925], [0.985, 2.686, 12.103], [8.88, 2.62, 12.683], [8.668, 5.002, 15.048], [4.413, 8.593, 11.503], [2.145, 5.366, 16.257], [8.682, 4.583, 18.183], [7.328, 2.434, 14.931], [6.232, 3.323, 17.538], [7.325, 9.235, 14.816], [8.143, 5.714, 13.278], [6.851, 1.036, 12.572]]}, "run_times": ["melt and quench of 2 cells with the learned potential PET-MAD, 64 runs (166 atoms): 2,063 to 6,003 s each on 4 vCPUs (AMD EPYC, Intel Xeon).", "r²SCAN relaxation, 128 runs (166 atoms): 557 to 3,109 s each on 16 vCPUs (AMD EPYC, Intel Xeon).", "HSE06 single point, 4 runs (166 atoms): 847 to 1,569 s each on 16 vCPUs (AMD EPYC, Intel Xeon)."]}